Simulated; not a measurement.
{"formula": "Cs3Mg2PuCl9", "space_group": "P-3m1", "property": "band gap", "method": {"name": "HSE06, without phonons or spin–orbit coupling", "program": "dft", "known_error": "We have no test on such magnets, and in our tests on four magnetic dioxides of actinides HSE06 missed the measured gap by 0.3 eV on average."}, "notes": ["Spin–orbit coupling, which is left out, splits the 5f bands of plutonium, and may change this gap markedly.", "HSE06 with spin–orbit coupling isn't set up here for magnets.", "The remaining notes are on the crystal's structure and ground state.", "A partly filled 5f shell has several states in r²SCAN, and a calculation can end in one that is up to 0.1 eV per atom above the lowest, with another gap and another ranking of the magnetic orders. In our tests, r²SCAN put plutonium's dihalides, Pu₂Cl₅ and Pu₂Br₅ 50 to 150 meV per atom below mixtures of the metal and the trihalide. That is doubtful, since a study of the phase diagram of Pu and PuCl₃ found no lower chloride (Los Alamos report LADC-5728).", "r²SCAN puts the filled 5f levels of plutonium too high and the empty ones too low, so the real gap may be much wider than r²SCAN's, as it was by 1.5 to 2 eV in our tests of three dioxides.", "The ground state's two gaps alone don't show whether spin–orbit coupling has inverted the bands.", "r²SCAN+rVV10 can choose the wrong magnetic order, or give one to a crystal that really has none."], "caution": "The crystal's structure or ground state is in some doubt; see the notes after the results.", "structure": {"cell": {"a": 7.353, "c": 9.071}, "sites": [["Cs", "1a", 0, 0, 0], ["Cs", "2d", "1/3", "2/3", 0.3306], ["Mg", "2d", "1/3", "2/3", 0.8471], ["Pu", "1b", 0, 0, 0.5], ["Cl", "3e", 0.5, 0, 0], ["Cl", "6i", 0.1765, 0.8235, 0.6835]], "relaxed_in": "r²SCAN+rVV10", "starting_structure": "a calculated one from the Alexandria database"}, "values": {"band_gap_eV": 1.52, "gap_type": "direct", "valence_top_at": "Γ", "conduction_bottom_at": "Γ", "least_direct_gap_eV": 1.52, "band_gap_with_spin_orbit_eV": null}, "ground_state": {"method": "r²SCAN+rVV10", "program": "dft", "energy_above_hull_meV_per_atom": 21, "band_gap_eV": 0.44, "band_gap_with_spin_orbit_eV": 0.09, "magnetic_order": "ferromagnetic", "kind_of_order_is_decided_in_this_method": false}, "notes_on_the_results": {"notes": ["Both edges belong to the majority spin.", "The remaining notes are on the crystal's structure and ground state.", "The ground state's moments on plutonium are the spins alone, without the orbital moments that spin–orbit coupling brings. The real moments on plutonium, and their order, may be quite different, or they may vanish.", "The magnetic order is undecided, since the lowest states are too close to rank with confidence. The spins lie 7.4 Å or more apart and hardly couple, so they would be paramagnetic at all but the lowest temperatures."]}, "run_times": {"this_property": ["HSE06 single point with band energies, 2 runs (15 atoms, 18 k-points, bands at 5 k-points, spin-polarised): 8.2 to 13 min each on 16 vCPUs (Intel Xeon).", "PBEsol+U single point, 3 runs (15 atoms, 9 k-points, spin-polarised): 32 to 85 s each on 4 vCPUs (Intel Xeon), summing to 2.5 min.", "PBEsol+U search for the lowest filling of the orbitals (15 atoms, 9 k-points, spin-polarised, light settings): 3.6 min on 4 vCPUs (Intel Xeon).", "Together these used 6.0 vCPU-hours."]}}